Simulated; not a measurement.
{"subject": "Diffusion of one Pd adatom on monolayer 1T-PtS₂", "series": ["Adatoms on monolayer 1T-PtS₂, in which the adatom changes", "Pd adatoms on free-standing monolayers, in which the monolayer changes"], "substrate": "The cell has Pt₁₆S₃₂ and one adatom, in 14.09 × 14.09 Å at 60°, and is 18.0 Å high. The sheet is free-standing, with no atom held, and its unstrained r²SCAN+rVV10 lattice constant is 3.523 Å. The clean slab was relaxed in each semilocal method, also from one random shake, which found nothing lower by over 0.02 eV.", "method": {"r²SCAN+rVV10": "Plane-wave PAW in the DFT code, with a cutoff of 570 eV (the middle of a smooth one), 2 × 2 k-points centred on Γ, Gaussian smearing of 0.01 eV extrapolated to zero, and a dipole correction. Spin is collinear, with a free moment. Each site and saddle is converged to 0.03 eV/Å on DFT's own forces, and each saddle's DFT curvature along its path is negative or nearly zero, unless a doubt says otherwise. Forces had an SCF tolerance of 1e-6 eV an atom, which is looser than the default. Each energy had the default, and the program's search for lower electronic states.", "rev-vdW-DF2": "Converged in the same way at its own lattice constant (+0.8%), with a cutoff of 420 eV. Its points began at r²SCAN+rVV10's, and it had no search of its own for other sites or paths.", "PBEsol": "Converged in the same way at its own lattice constant (+0.3%), with a cutoff of 420 eV. Its points began at r²SCAN+rVV10's, and it had no search of its own for other sites or paths.", "HSE06+D3(BJ)": "Single points on r²SCAN+rVV10's structures, at 420 eV, with the search for lower electronic states. D3 has its published weights, under which its coefficients can jump along a path, so the barriers are HSE06's without it. Only each route's highest saddle was repeated.", "search": "The learned potential PET-MAD-S v1.6.0, corrected to this case's 21 r²SCAN+rVV10 points, proposed the structures. From 8 unlike places it found 2 sites and traced 1 path between sites. Exchange with the surface's atoms isn't covered. Every energy here is DFT's, but which sites a saddle joins, and the stability of each point in other directions, rest on that corrected potential.", "left_out": "The energies have no zero-point or thermal part, and no spin–orbit coupling. The cell is neutral, and the surface has no defects but those named."}, "known_errors": ["Against 87 measured barriers on flat faces, mostly of metals, r²SCAN+rVV10's median error is 26% (0.08 eV), more often too high than too low, which misses our mark of 20%. Between cases that share an adatom or a substrate and differ by over 0.1 eV, it has the right order in 169 of 186 pairs, with a mean error of 47% of the mean difference. The measurements have errors too, and those of different laboratories sometimes differ severalfold. Only 9 of them aren't on metals (Ge(001), Si(001), TiO2(110), graphene), and there the median error is 31% (0.09 eV), or 26% in PBEsol.", "Against 26 measured adsorption energies of metal atoms, nearly all on metals, r²SCAN+rVV10's median error is 26% (0.53 eV; always guessing the measured median gives 15%), and it binds too strongly in 21. That misses our mark of 10%.", "A harder search from other starts, begun on another potential, was made for 10 random cases of this sort. It changed 1 of 8 barriers by over 0.03 eV (+0.03 eV), and 1 more had a value in only one of the searches. Rearranged structures are only met by chance, and it met one over 0.1 eV below the usual search's lowest in none of those cases. In one its lowest site was 0.4 eV (15%) higher.", "In 5 random cases on sheets, a wider cell changed barriers by a mean of 0.01 eV (2% of their mean size) and at most 0.02 eV, and adsorption energies by a mean of 0.03 eV (1% of their mean size) and at most 0.08 eV. In 1 case the larger cell gave no barrier."], "meanings": "An adsorption energy is from the clean slab and the free atom, and is negative where the atom binds. A barrier for hopping is the highest saddle on the lowest route that was found from the adatom's lowest site to a copy of it, less that site's energy. A structure counts as rearranged, and not as a site, if an atom of the slab has left its place, or if the adatom lies over 2 Å below where it would touch the slab from above (by covalent radii).", "energies_eV": {"barrier for hopping, in the easiest direction": {"r²SCAN+rVV10": 0.055, "rev-vdW-DF2": 0.066, "PBEsol": 0.108, "HSE06": 0.016}, "adsorption energy": {"r²SCAN+rVV10": -2.712, "rev-vdW-DF2": -2.448, "PBEsol": -2.828, "HSE06+D3(BJ)": -2.223}}, "agreement_between_methods": ["The barrier for hopping spans 0.092 eV among these 4 methods, or 150% of their mean size.", "The adsorption energy spans 0.605 eV among these 4 methods, or 24% of their mean size.", "They agree on the sign of each energy that more than one of them gives."], "beyond_DFT": "A repeat in the RPA gave no value, as a run crashed, or ran out of time or memory.", "rates_per_second": {"about": "At 25, 100, 250 and 400 °C, for crossing one copy of that saddle from the site that its barrier counts from, by transition-state theory with no tunnelling or recrossing. Every method takes r²SCAN+rVV10's prefactors, which treat the adatom alone, on a held slab, as a quantum harmonic oscillator. The prefactors haven't been checked against measurements, and an error of 0.1 eV in a barrier changes a rate 49-fold at 25 °C and 5.6-fold at 400 °C.", "hopping, in the easiest direction": {"prefactor": "9.5e11, 9.5e11, 9.5e11, 9.5e11 (from vibrations of 1.6, 1.7 and 4.3 THz at the site, and 3.0 and 4.0 THz across the saddle)", "note": "The barrier is under 3 kT from 25 °C in r²SCAN+rVV10, rev-vdW-DF2 and HSE06, and from 250 °C in PBEsol. The motion is then no longer by separate hops, and the rate is only a scale.", "r²SCAN+rVV10": "1.1e11, 1.7e11, 2.8e11, 3.7e11", "rev-vdW-DF2": "7.3e10, 1.2e11, 2.2e11, 3.0e11", "PBEsol": "1.4e10, 3.3e10, 8.7e10, 1.5e11", "HSE06": "5.1e11, 5.8e11, 6.7e11, 7.2e11", "fastest_over_slowest": "36, 17, 7.7, 4.9"}}, "routes_in_r²SCAN+rVV10": {"barrier for hopping, in the easiest direction": "Routes of this height span the whole plane. On the corrected potential one of them has 2 moves, of 2.0 and 2.0 Å, and advances by (3.5, 0.0) Å."}, "sites_and_saddles_in_r²SCAN+rVV10": {"lowest site": {"place": "the site above Pt", "nearest_neighbours_A": "2 S at 2.42, 1 S at 2.43, 1 Pt at 2.78", "height_over_the_clean_slab's_outermost_atom_A": 1.38, "most_displaced_atom_of_the_slab": "Pt, by 0.15 Å", "adatom's_Bader_charge_e": 0.26, "adatom's_Hirshfeld_moment_muB": 0.0, "highest_filled_and_lowest_empty_level_at_the_sampled_k_points_from_the_vacuum_eV": {"r²SCAN+rVV10": [-5.74, -4.63], "HSE06+D3(BJ)": [-6.03, -4.4]}, "atoms_around_the_adatom_A": "Pd 0.00 0.00 0.00; S 0.00 -1.98 -1.39; S 1.72 1.00 -1.39; S -1.72 1.00 -1.39; Pt 0.00 0.00 -2.78; S 3.52 -2.03 -1.38; S -3.53 -2.03 -1.38; S 0.00 4.07 -1.38"}, "saddle of the hop": {"energy_over_the_lowest_site_eV": 0.055, "place": "0.5 Å from the site above a chalcogen of the lower plane", "nearest_neighbours_A": "2 S at 2.31", "height_over_the_clean_slab's_outermost_atom_A": 1.5, "most_displaced_atom_of_the_slab": "S, by 0.06 Å", "adatom's_Bader_charge_e": 0.23, "adatom's_Hirshfeld_moment_muB": 0.0, "highest_filled_and_lowest_empty_level_at_the_sampled_k_points_from_the_vacuum_eV": {"r²SCAN+rVV10": [-5.62, -4.71], "HSE06+D3(BJ)": [-5.85, -4.52]}, "adatom's_rough_share_of_the_motion_along_the_path": 0.95, "atoms_around_the_adatom_A": "Pd 0.00 0.00 0.00; S -1.24 -1.26 -1.49; S 0.48 1.71 -1.49; S 2.19 -1.27 -1.50; Pt -1.30 0.75 -2.78; Pt 0.47 -2.30 -2.77; Pt 2.23 0.75 -2.77; S -3.06 1.77 -1.52; S 0.46 -0.27 -4.03"}, "other site 1": {"energy_over_the_lowest_site_eV": 0.012, "place": "the site above a chalcogen of the lower plane", "nearest_neighbours_A": "3 S at 2.42", "height_over_the_clean_slab's_outermost_atom_A": 1.43, "most_displaced_atom_of_the_slab": "S, by 0.07 Å", "adatom's_Bader_charge_e": 0.26, "adatom's_Hirshfeld_moment_muB": 0.0, "highest_filled_and_lowest_empty_level_at_the_sampled_k_points_from_the_vacuum_eV": {"r²SCAN+rVV10": [-5.7, -4.78]}, "atoms_around_the_adatom_A": "Pd 0.00 0.00 0.00; S 1.71 -0.98 -1.41; S -1.71 -0.98 -1.41; S 0.00 1.97 -1.41; Pt 0.00 -2.04 -2.70; Pt 1.77 1.02 -2.70; Pt -1.77 1.02 -2.70; S 0.00 0.00 -3.95"}}, "clean_surface": {"band_edges_on_a_Γ_centred_3x3_mesh_from_the_vacuum_eV": {"r²SCAN+rVV10": [-6.68, -4.6], "HSE06+D3(BJ)": [-7.04, -4.33]}, "the_same_at_the_k_points_of_the_adatom's_runs,_which_can_miss_the_edges": {"r²SCAN+rVV10": [-6.68, -4.6], "HSE06+D3(BJ)": [-7.08, -4.33]}}, "free_atom": {"moment_muB": {"r²SCAN+rVV10": 0.0, "rev-vdW-DF2": 0.0, "PBEsol": 0.0, "HSE06+D3(BJ)": 0.0}}, "run_times": ["r²SCAN+rVV10 scan of a sheet's lattice constant in the DFT code (3 atoms): 19 s on 8 vCPUs (AMD EPYC).", "r²SCAN+rVV10 relaxation of a clean slab (48 atoms): 124 s on 16 vCPUs (AMD EPYC).", "search for sites and paths on the learned potential PET-MAD-S v1.6.0 (49 atoms): 46 s on 8 vCPUs (Intel Xeon).", "r²SCAN+rVV10 single points that steer the search in the DFT code, 5 runs (49 atoms): 15 to 37 s each on one H100.", "search for sites and paths on the learned potential PET-MAD-S v1.6.0, corrected to the DFT points so far, 3 runs (49 atoms): 68 to 105 s each on 8 vCPUs (AMD EPYC, Intel Xeon).", "r²SCAN+rVV10 points that settle a minimum, and its search for lower states, in the DFT code, 2 runs (49 atoms): 37 to 52 s each on one H100.", "r²SCAN+rVV10 points that settle a saddle, and its search for lower states, in the DFT code (49 atoms): 41 s on one H100.", "r²SCAN+rVV10 single point of a clean slab, with the search for lower states, in the DFT code (48 atoms): 245 s on 16 vCPUs (AMD EPYC 9755).", "r²SCAN+rVV10 states of a free atom in the DFT code (1 atoms): 141 s on 8 vCPUs (AMD EPYC).", "r²SCAN+rVV10 single point of a clean slab, for its band edges, in the DFT code (48 atoms): 8 s on one H100.", "r²SCAN+rVV10 single points for the adatom's vibrations in the DFT code, 2 runs (49 atoms): 20 to 24 s each on one H100.", "rev-vdW-DF2 scan of a sheet's lattice constant in the DFT code (3 atoms): 51 s on 8 vCPUs (Intel Xeon).", "rev-vdW-DF2 relaxation of a clean slab, 2 runs (48 atoms): 15 to 245 s each on 16 vCPUs (Intel Xeon).", "rev-vdW-DF2 single point of a clean slab, with the search for lower states, in the DFT code (48 atoms): 75 s on 16 vCPUs (AMD EPYC 9755).", "rev-vdW-DF2 states of a free atom in the DFT code (1 atoms): 28 s on 8 vCPUs (AMD EPYC).", "rev-vdW-DF2 points that settle a minimum, and its search for lower states, in the DFT code, 2 runs (49 atoms): 30 to 58 s each on one H100.", "rev-vdW-DF2 points that settle a saddle, and its search for lower states, in the DFT code (49 atoms): 48 s on one H100.", "PBEsol scan of a sheet's lattice constant in the DFT code (3 atoms): 34 s on 8 vCPUs (Intel Xeon).", "PBEsol relaxation of a clean slab, 2 runs (48 atoms): 13 to 53 s each on 16 vCPUs (AMD EPYC, Intel Xeon).", "PBEsol single point of a clean slab, with the search for lower states, in the DFT code (48 atoms): 61 s on 16 vCPUs (AMD EPYC 9755).", "PBEsol states of a free atom in the DFT code (1 atoms): 14 s on 8 vCPUs (AMD EPYC).", "PBEsol points that settle a minimum, and its search for lower states, in the DFT code, 2 runs (49 atoms): 27 to 30 s each on one H100.", "PBEsol points that settle a saddle, and its search for lower states, in the DFT code (49 atoms): 40 s on one H100.", "HSE06+D3(BJ) single point of a clean slab, with the search for lower states, in the DFT code (48 atoms): 33 s on one H100.", "HSE06+D3(BJ) states of a free atom in the DFT code (1 atoms): 29 s on 8 vCPUs (AMD EPYC).", "HSE06+D3(BJ) single point of a clean slab, for its band edges, in the DFT code (48 atoms): 9 s on one H100.", "HSE06+D3(BJ) single points, with the search for lower states, in the DFT code (49 atoms): 43 s on one H100.", "RPA single points on PBEsol's orbitals in the DFT code, with no result as it ran out of memory: 941 s on one H100.", "RPA single points on PBEsol's orbitals in the DFT code, with no result as it ran out of memory: 118 s on 4 vCPUs (Intel Xeon)."]}